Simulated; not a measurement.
{"formula": "Sc2CoCu", "space_group": "P4/mmm", "property": "orbital make-up of the electronic states", "method": {"name": "r²SCAN, with Löwdin's projections of the states", "program": "our DFT code", "known_error": "In our tests on 61 crystals, our DFT code and VASP agreed within 0.05 eV on a centre and 1 point on a share nine times in ten, but another choice of orbitals often changes a share by 10 to 60% of itself, and typically moves a centre by 0.1 eV, or by 0.3 for an early metal's d and 0.7 for a metal's p."}, "notes": ["Our DFT code projects the states on free atoms' orbitals, made orthogonal by Löwdin's method, and our own script averages over energy, so counts and shares are approximate.", "A shell's centre is the mean energy of the middle 80% of its filled states, over all its element's atoms, and its marks are the means around their 10% and 90% points. Its count includes its share of the bonds, so a formally empty shell has one too.", "Energies are from the Fermi level, and states are counted down to −12 eV, or −17 for Sc 3d. A shell may have gaps between its marks, so its centre is a mean and needn't be a level. Weight in a distant band can pull a mark far out, and the centre too.", "Densities of states are of both spins, and are converged to about 5%, except beside narrow peaks and in dips. Those at the Fermi level are averaged over about 0.1 eV, so beside a steep edge they take in its tail.", "The rest of the states lies in shells that aren't named, such as most elements' outer s, or in no orbital, as between the atoms. Most metals' empty p shells aren't projected on, so their neighbours' counts and shares take in part of that weight.", "The d shell of Sc is wide enough to take in part of the neighbours' states, so its weight in the filled states and at the Fermi level can be too high.", "The remaining notes are on the crystal's structure and ground state.", "r²SCAN puts the magnetic metals Cr, Fe and Co too low in energy beside many of their compounds, so one that has been made can seem unstable, most of all where that element is among its competing phases.", "r²SCAN can give a metal moments that are too large, or that the real one lacks, and can choose the wrong order."], "caution": "The crystal's structure or ground state is in some doubt; see the notes after the results.", "structure": {"cell": {"a": 4.494, "c": 3.239}, "sites": [["Sc", "2e", 0, 0.5, 0.5], ["Co", "1a", 0, 0, 0], ["Cu", "1c", 0.5, 0.5, 0]], "relaxed_in": "r²SCAN", "starting_structure": "a calculated one from the Alexandria database"}, "values": {"filled_shells": {"Sc 3d": {"electrons_per_atom": 2.0, "centre_eV": -1.86, "lower_mark_eV": -3.9, "upper_mark_eV": -0.3}, "Co 3d": {"electrons_per_atom": 7.9, "centre_eV": -1.96, "lower_mark_eV": -3.2, "upper_mark_eV": -1.0}, "Cu 3d": {"electrons_per_atom": 9.7, "centre_eV": -3.48, "lower_mark_eV": -3.9, "upper_mark_eV": -2.8}}, "states_at_the_fermi_level_per_eV_per_atom": 0.64, "mean_states_per_eV_per_atom_in_ranges_from_the_fermi_level": {"−1.5 to 0 eV": 0.92, "−0.3 to 0 eV": 0.65, "0 to 0.3 eV": 0.66, "0 to 1.5 eV": 0.73}, "shares_at_the_fermi_level_percent": {"Sc 3d": 52, "Co 3d": 14, "Cu 3d": 6, "the rest": 29}, "states_at_the_fermi_level_per_eV_per_atom_of_its_element": {"Sc 3d": 0.66, "Co 3d": 0.34, "Cu 3d": 0.15}}, "ground_state": {"method": "r²SCAN", "program": "our DFT code", "energy_above_hull_meV_per_atom": 29, "magnetic_order": "ferromagnetic"}, "notes_on_the_results": {"notes": ["Within 1.5 eV of the Fermi level the density of states, per eV and atom and averaged over about 0.1 eV, is highest (1.60) at −1.05 eV. Within 1.5 eV of the Fermi level it is lowest (0.48) at −0.45 eV.", "The remaining notes are on the crystal's structure and ground state.", "The crystal lies 29 meV per atom above another structure of this formula, one from Alexandria in space group P4/mmm too but with its atoms arranged differently."]}, "run_times": {"this_property": ["Our DFT code, r²SCAN single point with density of states (4 atoms, 704 k-points, 4,500-point k-mesh for the density of states, spin-polarised): 32 s on 4 vCPUs (AMD EPYC)."]}}